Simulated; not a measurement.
{"formula": "Sr2PbMnO6", "space_group": "P2_1/c", "property": "magnetic ground state among collinear orders", "method": {"name": "r²SCAN+U (U = 1.7 eV on Mn)", "program": "dft", "known_error": "On oxides and halides with a U in our tests, it told rightly whether a magnet has a net moment or is an antiferromagnet in 158 of 184, missed measured ordered moments by 0.3 μB on average, and gave an order to 10 of 11 that really have none. Its competing phases and elements may have used any of our builds. Put on one zero, their energies agreed within 0.13 meV per atom in nine of ten, but about one magnetic run in fifty ended in another state."}, "notes": ["The moments are spins alone, and a site's is that within a sphere whose radius is about 0.4 of its atom's shortest bond.", "The values with spin–orbit coupling rest on a further run, with no atom moved and the spins started along c. All the others leave it out.", "In our tests on oxides, the gap in r²SCAN with a U missed measured ones by 0.5 eV on average, and was about as often too wide as too narrow."], "caution": "Some of these results are doubtful; see the notes after them.", "structure": {"cell": {"a": 5.677, "b": 5.657, "c": 9.78, "beta": 125.17}, "sites": [["Sr", "4e", 0.257, 0.028, 0.7512], ["Pb", "2a", 0, 0, 0], ["Mn", "2d", 0.5, 0, 0.5], ["O", "4e", 0.1968, 0.0117, 0.2652], ["O", "4e", 0.2704, 0.7051, 0.036], ["O", "4e", 0.3342, 0.2325, 0.0367]], "relaxed_in": "r²SCAN+U (U = 1.7 eV on Mn)", "starting_structure": "a calculated one from the Alexandria database"}, "values": {"magnetic_order": "ferromagnetic", "kind_of_order_is_decided_in_this_method": true, "net_moment_μB_per_formula_unit": 3.0, "magnetisation_T": 0.27, "site_moments_μB": {"Mn": 2.68}, "with_spin_orbit": {"sizes_of_spin_moments_μB": {"Mn": 2.68}, "net_spin_moment_μB_per_formula_unit": 3.0}, "without_it_on_the_same_k_points": {"sizes_of_spin_moments_μB": {"Mn": 2.68}, "net_spin_moment_μB_per_formula_unit": 3.0}, "list_of_orders": [{"order": "parallel spins", "energy_meV_per_magnetic_atom": 0}, {"order": "spins opposed in 1/4 of the Mn–Mn pairs at 5.66 Å", "energy_meV_per_magnetic_atom": 2.0}, {"order": "spins opposed in 1/3 of the Mn–Mn pairs at 5.66 Å", "energy_meV_per_magnetic_atom": 4.2}, {"order": "spins opposed in half of the Mn–Mn pairs at 5.66 Å", "energy_meV_per_magnetic_atom": 4.2}]}, "ground_state": {"method": "r²SCAN+U", "program": "dft", "energy_above_hull_meV_per_atom": 50}, "notes_on_the_results": {"notes": ["By their coarse meshes of k-points, the list's energies can be several meV off.", "This is the lowest state found from ten collinear starts. The list's distances and energies, per Mn, are from rougher runs with fewer k-points, on the structure relaxed from parallel spins. With the full k-points, and relaxed only where that promised a gain, the best other state of short period (spins opposed in half of the pairs at 5.66 Å) lies 4.5 meV per Mn higher. An order that turns over less often, as with two layers up and two down, or unevenly, as with one spin in four, lies closer to parallel spins, at +2.3 meV per Mn with the full k-points, but isn't counted as the best other state. At least one more order whose period is longer than the shortest in its direction lies closer too, and isn't counted either. The list leaves out further states, from +7.7 up."]}}